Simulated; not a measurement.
{"formula": "InTaO4", "space_group": "P2/c", "property": "band gap", "method": {"name": "HSE06, without phonons or spin–orbit coupling, but for the values that name the coupling", "program": "dft", "known_error": "In our tests on 35 oxides of early transition metals to which it gave over 4 eV, HSE06's gap was always wider than the measured one, mostly an edge of absorption, by 1.0 eV on average."}, "notes": ["HSE06's band edges were sought on its k-mesh, at points where the ground state's bands lie at or near their edges, and where its own levels pointed to a narrower gap. So a place that symmetry doesn't fix is usually taken from those bands, and is only rough.", "The change that spin–orbit coupling makes to the gap is from HSE06 made self-consistent with it.", "Coordinates of k are in the reciprocal axes of the conventional cell."], "values": {"band_gap_eV": 5.32, "gap_type": "indirect", "valence_top_at": "near k = (0.33, 0, −0.26)", "conduction_bottom_at": "near k = (0.13, 0, 0.45)", "least_direct_gap_eV": 5.51, "least_direct_gap_at": "near k = (0.09, 0, 0.4)", "band_gap_with_spin_orbit_eV": 5.32, "least_direct_gap_with_spin_orbit_eV": 5.5}, "structure": {"cell": {"a": 4.843, "b": 5.799, "c": 5.168, "beta": 91.31}, "sites": [["In", "2e", 0, 0.1772, 0.25], ["Ta", "2f", 0.5, 0.6733, 0.25], ["O", "4g", 0.2404, 0.1202, 0.5994], ["O", "4g", 0.2856, 0.3969, 0.0633]], "relaxed_in": "r²SCAN", "starting_structure": "a measured one from the Crystallography Open Database"}, "ground_state": {"method": "r²SCAN", "program": "dft", "energy_above_hull_meV_per_atom": 0, "band_gap_eV": 4.26, "band_gap_with_spin_orbit_eV": 4.25, "magnetic_order": "none"}, "run_times": {"this_property": ["HSE06 single point with band energies, 2 runs (12 atoms, 36 k-points): 37 s (bands at 3 k-points) and 40 s (bands at 8 k-points) on 16 vCPUs.", "HSE06+SOC single point with band energies (12 atoms, 36 k-points, bands at 3 k-points): 2.3 min on 16 vCPUs (Intel Xeon).", "Together these used 57 vCPU-minutes."]}}